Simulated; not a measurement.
{"property": "how strain changes a hop's barrier", "host": "rhombohedral LaAlO3", "formula": "LaAlO3", "defect": "an interstitial F", "symbol": "F_i", "method": "Plane-wave PAW DFT, in a supercell of 160 sites with one k-point away from Γ, Gaussian smearing of 0.01 eV and no symmetry, at 0 K and without vibrations, dispersion or spin–orbit coupling. The starts are the lowest form and the highest saddle of the lowest path for long-range travel that a search with elastic bands had found in r²SCAN, without strain and with an older build. r²SCAN relaxed the atoms to 0.005 eV/Å without strain, and to 0.01 at each strain of the series. The saddle, to twice those forces, came from a minimum-mode search that tested its curvature and order once but not its ends, and was mostly followed by relaxations across that mode and our own Newton steps along it. HSE06 and PBEsol each moved the atoms again, without strain. Each method has its own lattice and elastic constants, and its cutoff's middle is 570 eV in r²SCAN, 510 eV in HSE06 and 510 eV in PBEsol. Each relaxed cell was searched for lower electronic states. A strained one starts from the unstrained structure and magnetic order, so another form may come lower under strain. Dipoles come from the stress less the perfect supercell's, averaged over the defect's own symmetry. Charged formation energies have Kumagai and Oba's correction, with r²SCAN's static permittivity and its slope in the strain. Their dipoles take the band edge's own slope, in place of the program's estimated offset. A barrier is a plain difference of energies.", "known_error": "This kind missed its check against measurements. The main methods missed five measured migration volumes, all small, by 93% of their mean size on average. Only one was in a host with a gap, germanium, where r²SCAN has the right sign but over twice the size. No saddle's anisotropy was checked. A migration volume can depend on the supercell's size, mostly in oxides and Ge. In r²SCAN a larger supercell changed 13 of 77 migration volumes by over 10% and 0.5 Å³, with a median of 19% among those. Ten of them were among the 32 in oxides, and two among the five in Ge.", "definitions": "Strain and stress are positive in tension. The conventional cell's a lies along x and its b in the plane of x and y, and tensors are listed as xx, yy, zz, yz, xz and xy. The elastic dipole is minus the formation energy's slope in the strain, with the atoms' chemical potentials fixed. The relaxation volume is that energy's slope in the pressure, where 1 Å³ is 6.24 meV/GPa. It's the crystal's change of volume at a fixed number of sites. An atom's listed neighbours are only its nearest, and may leave out bonds that are over about a tenth longer. A charged defect's values depend on where its electrons go, and have the Fermi level tied to the valence band's top unless they name the conduction band. Where a strain splits either edge, dipoles and slopes take its mean. The barrier is the saddle's energy over the lowest form's, which needn't lie beside it, and leaves out the defect's formation. The migration dipole is the saddle's less the mean over the lowest form's orientations, and a positive migration volume means that pressure raises the barrier. Under biaxial strain the crystal is a film on the named plane with a free face, and under uniaxial stress a bar along the named direction with free sides, both by linear elasticity. Slopes are for the printed orientation under each equivalent plane or direction. The series takes at each sign the one that lowers the energy most, as if the defect could turn, and does so for the form and the saddle separately, so it gives the easiest copy of this hop, which needn't be enough for long-range travel. The barrier's slopes hold only while a strain splits the lowest form's orientations by less than kT.", "notes": ["This host's stress is far from linear in a strain of 1%, so its elastic constants, and the volumes and slopes that rest on them, are rough.", "Another path's top lay within 0.15 eV of this saddle, and could come lower under strain.", "This charge needn't be the stable one at a given Fermi level.", "In r²SCAN even the far atoms around the lowest form moved by a mean 0.14 Å, so its dipole probably depends on the supercell.", "The series has no value for the lowest form at a biaxial strain of -2%, a biaxial strain of +2% and a uniaxial strain of +1%, since the whole supercell distorted, so the strained host may not be stable around it.", "At a uniaxial strain of -1% in r²SCAN, the saddle may have changed its form, as its energy is 16 meV higher than the stresses account for.", "At a uniaxial strain of +1% in r²SCAN, the saddle may have changed its form, as an atom moved 0.18 Å and its energy is 18 meV higher than the stresses account for.", "The series has no value for the saddle at a biaxial strain of -2%, since the whole supercell distorted, so the strained host may not be stable around it."], "host_crystal": {"space_group": "R-3c", "a_b_c_Å": {"r²SCAN": [5.369, 5.369, 13.111], "HSE06": [5.359, 5.359, 13.07], "PBEsol": [5.354, 5.354, 13.05]}, "volume_per_atom_Å3": {"r²SCAN": 10.91, "HSE06": 10.83, "PBEsol": 10.8}, "bulk_modulus_GPa": {"r²SCAN": 200, "HSE06": 200, "PBEsol": 195}, "elastic_constants_in_r²SCAN_GPa": {"C11": 335, "C12": 164, "C13": 95, "C14": 47, "C24": -47, "C33": 427, "C44": 114, "C56": 47, "C66": 86}, "band_gap_eV": {"r²SCAN": 4.39, "HSE06": 5.46, "PBEsol": 3.94}, "gap_under_pressure_meV_per_GPa": {"r²SCAN": -5.9, "HSE06": -9.1, "PBEsol": -7.3}}, "lowest_form": {"charge": -1, "net_spin_μB": 0, "structure_in_r²SCAN": {"point_group_within_0.1_Å": "1", "in_words": "One F lies between the sites, with 1 Al at 1.95 Å, 2 O at 2.16 Å and 2 La at 2.24 Å. One O has 1 Al at 1.89 Å, 1 Al at 2.11 Å, 1 F at 2.16 Å and 2 La at 2.25 to 2.33 Å, and lies 0.80 Å from a site of O, which in the perfect crystal has 6 neighbours at a mean 2.42 Å. The host's other largest moves are O by 0.59 Å, O by 0.48 Å and O by 0.34 Å.", "nearest_atoms_Å": ["O -0.19 0.70 0.80", "F 0.19 -0.70 -0.80", "Al -1.51 -0.48 1.43", "Al 1.17 0.99 -0.80", "O 1.59 -0.33 -2.39", "La -1.69 -0.53 -2.01", "La 1.27 -2.25 0.41", "La 1.21 1.05 2.52", "La -1.50 2.57 0.32", "O -1.80 1.01 2.61", "O 1.36 2.61 0.31"]}, "Bader_charges_and_volumes_in_r²SCAN": "F -0.83 e and 8.6 Å³; O -1.49 e and 10.8 Å³; the perfect host's Al +2.60 e and 3.0 Å³; the perfect host's La +2.14 e and 16.6 Å³; the perfect host's O -1.58 e and 11.6 Å³", "elastic_dipole_eV": {"r²SCAN": [11.0, 8.3, 33.9, 4.6, -8.2, -2.1], "HSE06": [9.3, 6.2, 38.1, 5.3, -9.2, -2.6], "PBEsol": [7.9, 5.3, 37.0, 5.0, -8.7, -2.1]}, "relaxation_volume_Å3": {"r²SCAN": 13.9, "HSE06": 13.9, "PBEsol": 13.4}, "relaxation_volume_with_the_Fermi_level_at_the_conduction_band_Å3": {"r²SCAN": 14.8, "HSE06": 15.4, "PBEsol": 14.5}}, "saddle": {"charge": -1, "net_spin_μB": 0, "structure_in_r²SCAN": {"point_group_within_0.1_Å": "1", "in_words": "One F has 1 Al at 1.79 Å, 1 O at 2.07 Å, 1 La at 2.19 Å and 1 La at 2.56 Å, and lies 1.07 Å from a site of O, which in the perfect crystal has 6 neighbours at a mean 2.42 Å. One O has 1 Al at 1.77 Å, 1 F at 2.07 Å, 1 La at 2.10 Å and 1 La at 2.31 Å, and lies 1.05 Å from a site of O, which in the perfect crystal has 6 neighbours at a mean 2.42 Å. The host's other largest moves are O by 0.58 Å and O by 0.48 Å.", "nearest_atoms_Å": ["O 0.10 -0.95 0.41", "F -0.10 0.95 -0.41", "Al -0.35 -1.77 -1.10", "Al -0.39 1.73 1.18", "La -0.44 -1.64 2.32", "La -0.45 1.61 -2.46", "O 0.97 2.81 0.28", "La 2.20 -0.07 0.02", "O 1.00 -2.97 -0.30"]}, "Bader_charges_and_volumes_in_r²SCAN": "F -0.85 e and 9.1 Å³; O -1.41 e and 10.3 Å³", "elastic_dipole_eV": {"r²SCAN": [16.4, 36.6, 20.2, 0.1, 0.4, -2.5], "HSE06": [16.3, 36.6, 20.7, 0.5, 0.4, -2.9], "PBEsol": [15.5, 32.8, 19.9, 0.0, 0.8, -2.9]}, "relaxation_volume_Å3": {"r²SCAN": 19.6, "HSE06": 19.7, "PBEsol": 18.7}, "relaxation_volume_with_the_Fermi_level_at_the_conduction_band_Å3": {"r²SCAN": 20.5, "HSE06": 21.2, "PBEsol": 19.9}}, "hop": {"largest_moves_between_its_ends": "F by (-2.0, 0.0, 0.0) Å, O by (0.9, 0.1, -0.1) Å and O by (-0.1, 0.7, 0.4) Å", "barrier_eV": {"r²SCAN": 0.73, "HSE06": 0.67, "PBEsol": 0.69}, "migration_dipole_eV": {"r²SCAN": [6.7, 27.0, -13.8, 0.1, 0.4, -2.5], "HSE06": [8.6, 28.8, -17.4, 0.5, 0.4, -2.9], "PBEsol": [8.8, 26.1, -17.1, 0.0, 0.8, -2.9]}, "migration_volume_Å3": {"r²SCAN": 5.7, "HSE06": 5.8, "PBEsol": 5.3}, "slopes_of_the_barrier": {"meV_per_%_of_biaxial_strain": {"(0 0 1)": {"r²SCAN": -398, "HSE06": -452, "PBEsol": -431}}, "meV_per_%_of_strain_under_uniaxial_stress": {"[1 0 0]": {"r²SCAN": 68, "HSE06": 62, "PBEsol": 95}, "[1 1 0]": {"r²SCAN": -133, "HSE06": -139, "PBEsol": -80}, "[0 1 0]": {"r²SCAN": -204, "HSE06": -221, "PBEsol": -181}}}, "classical_rates_with_an_assumed_prefactor_of_1e13_per_s": {"at_400_°C": {"log10_of_hops_per_s": {"r²SCAN": 7.6, "HSE06": 8.0, "PBEsol": 7.9}, "factor_at_1_GPa_of_pressure": {"r²SCAN": 0.54, "HSE06": 0.54, "PBEsol": 0.56}, "range_of_the_methods_in_decades": 0.4}}}, "agreement_of_the_methods": "Each of the defect's volumes and slopes has 3 methods. Of the 9 that aren't close to zero, they agree on every sign, and their range is a median 8% of the largest size.", "series_in_r²SCAN": {"hydrostatic_pressure": {"volume_change_%": [-1.5, 0.0, 1.5], "pressure_GPa": [3.11, 0.0, -2.89], "lowest_form": {"mean_distance_from_F_to_its_1_nearest_Al_Å": [1.953, 1.952, 1.95]}, "saddle": {"mean_distance_from_F_to_its_1_nearest_Al_Å": [1.786, 1.788, 1.79]}, "barrier_eV": [0.834, 0.725, 0.621]}, "biaxial_strain_on_(0 0 1)": {"strain_%": [-2.0, -1.0, 0.0, 1.0, 2.0], "stress_GPa": [-9.87, -4.75, 0.0, 4.41, 8.51], "volume_change_per_unit_strain": 1.56, "lowest_form": {"mean_distance_from_F_to_its_1_nearest_Al_Å": [null, 1.926, 1.952, 1.982, null]}, "saddle": {"mean_distance_from_F_to_its_1_nearest_Al_Å": [null, 1.804, 1.788, 1.776, 1.767]}, "barrier_eV": [null, 1.099, 0.725, 0.315, null]}, "uniaxial_stress_along_[1 0 0]_unless_another_is_named": {"strain_%": [-1.0, 0.0, 1.0], "stress_GPa": [-2.92, 0.0, 3.09], "volume_change_per_unit_strain": 0.35, "lowest_form": {"direction": ["[0 1 0]", null, null], "mean_distance_from_F_to_its_1_nearest_Al_Å": [1.963, 1.952, null]}, "saddle": {"direction": ["[1 0 0]", null, "[0 1 0]"], "mean_distance_from_F_to_its_1_nearest_Al_Å": [1.791, 1.788, 1.797]}, "barrier_eV": [0.676, 0.725, null]}}, "run_times": ["r²SCAN relaxation and search for lower states of the perfect supercell, in the DFT code (160 atoms): 339 s on 8 vCPUs (AMD EPYC).", "r²SCAN relaxation and search for lower states, in the DFT code (161 atoms): 226 s on 8 vCPUs (AMD EPYC).", "r²SCAN relaxations and searches for lower states under strain of the perfect supercell, in the DFT code, 5 runs (160 atoms): 477 to 950 s each on 8 vCPUs (AMD EPYC).", "r²SCAN relaxations and searches for lower states under strain, in the DFT code (161 atoms): 2,451 s on 8 vCPUs (AMD EPYC).", "r²SCAN saddle search and search for lower states, in the DFT code (161 atoms): 1,056 s on 8 vCPUs (AMD EPYC).", "r²SCAN saddle searches and searches for lower states under strain, in the DFT code (161 atoms): 2,849 s on 8 vCPUs (AMD EPYC).", "HSE06 relaxation and search for lower states of the perfect supercell, in the DFT code (160 atoms): 37 s on one H200.", "HSE06 relaxation and search for lower states, in the DFT code (161 atoms): 30 s on one H200.", "HSE06 saddle search and search for lower states, in the DFT code (161 atoms): 44 s on one H200.", "PBEsol relaxation and search for lower states of the perfect supercell, in the DFT code (160 atoms): 165 s on 8 vCPUs (AMD EPYC).", "PBEsol relaxation and search for lower states, in the DFT code (161 atoms): 183 s on 8 vCPUs (AMD EPYC).", "PBEsol saddle search and search for lower states, in the DFT code (161 atoms): 233 s on 8 vCPUs (AMD EPYC)."]}